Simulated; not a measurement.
{"formula": "ScNbNi2Sn2", "space_group": "R3m", "property": "lattice thermal conductivity", "of": {"temperature_K": 600}, "method": {"name": "the phonons' Boltzmann equation with three-phonon, four-phonon and isotope scattering, and wave-like tunnelling between branches, on forces from r²SCAN", "program": "The DFT code, phono3py 4.13 and FourPhonon 1.3, with our own scripts for the force constants", "known_error": "In our test of r²SCAN near 300 K on 44 crystals that are bonded in three dimensions, it lay typically 13% above single crystals' measured values and 50% above polycrystals', and one in ten was off by a factor of 2."}, "notes": ["The crystal is taken as perfectly ordered, and any mixing of its elements on one kind of site, as in a solid solution, would usually lower the conductivity, and greatly if their masses differ widely.", "The conductivity is a mean over directions, for the perfect lattice as it is at 0 K, whether or not that survives to this temperature.", "The force constants were fitted to the forces in 186 randomly displaced supercells, with Born charges found by perturbation theory with r²SCAN.", "The strongest bonds set the cubic forces' share, which says little of a loosely held atom.", "The carriers' medians are weighted by the heat that each mode carries, and that of the free path needn't be the product of the other two. These medians follow whichever modes still carry the heat, so more scattering can raise them.", "Branches are counted from the lowest at each wavevector.", "The phonons' mesh has 2,025 wavevectors, and a listed mode's share of the heat is that of all its equivalent wavevectors together. The modes nearest Γ also stand for the longer waves that the mesh misses, so their shares, and those of the lowest frequencies, depend on the mesh.", "Tunnelling between branches is in the conductivity, and is left out of the shares of the heat and of the medians.", "An element's sites are numbered in the order in which the structure lists them.", "Wavevectors q are in the reciprocal axes of the conventional cell.", "The values leave out spin–orbit coupling.", "The remaining notes are on the crystal's structure and ground state.", "In an intermetallic compound, boride, carbide or silicide of a transition metal, the gap in r²SCAN can be too wide as well as too narrow."], "structure": {"cell": {"a": 4.255, "c": 20.932}, "sites": [["Sc", "3a", 0, 0, 0], ["Nb", "3a", 0, 0, 0.4976], ["Ni", "3a", 0, 0, 0.3787], ["Ni", "3a", 0, 0, 0.8703], ["Sn", "3a", 0, 0, 0.2492], ["Sn", "3a", 0, 0, 0.7491]], "relaxed_in": "r²SCAN", "starting_structure": "a calculated one from the Materials Project"}, "values": {"conductivity_W_per_m_K": 5.7, "conductivity_by_axis_W_per_m_K": {"a": 6.0, "b": 6.0, "c": 5.1}, "isotopically_pure_conductivity_W_per_m_K": 5.8, "conductivity_in_100_nm_grains_W_per_m_K": 4.1, "conductivity_by_axis_within_one_100_nm_grain_W_per_m_K": {"a": 4.3, "b": 4.3, "c": 3.6}, "frequency_below_which_heat_is_carried_in_100_nm_grains_cm-1": {"50%": 85, "90%": 144}, "percent_of_heat_by_the_lowest_three_branches_in_100_nm_grains": 72, "lattice_thermal_diffusivity_mm2_per_s": 2.6, "isochoric_heat_capacity_MJ_per_m3_K": 2.23, "heat_carriers": {"median_free_path_nm": 28, "median_speed_km_per_s": 2.9, "median_lifetime_ps": 8.8, "percent_of_heat_capacity_that_carries_half_the_heat": 1.5}, "frequency_below_which_heat_is_carried_cm-1": {"50%": 70, "90%": 135}, "percent_of_heat_by_frequency_cm-1": {"0 to 20": 5, "20 to 40": 18, "40 to 60": 16, "60 to 80": 19, "80 to 100": 17, "100 to 120": 10, "120 to 140": 7, "140 to 160": 2, "160 to 180": 3, "over 180": 4}, "percent_of_heat_by_branch": {"1": 25, "2": 26, "3": 28, "4": 6, "5": 6, "6": 3, "7 to 18": 7}, "modes_that_carry_the_most_heat": [{"branch": 3, "at": "q = (1/15, 0, 0)", "equivalent_wavevectors": 6, "frequency_cm-1": 33, "speed_km_per_s": 5.5, "lifetime_ps": 45, "percent_of_heat": 5.1}, {"branch": 3, "at": "q = (0, 1/15, 1/3)", "equivalent_wavevectors": 6, "frequency_cm-1": 44, "speed_km_per_s": 5.3, "lifetime_ps": 24, "percent_of_heat": 2.1}, {"branch": 3, "at": "q = (0, 0, 1/3)", "equivalent_wavevectors": 2, "frequency_cm-1": 29, "speed_km_per_s": 5.3, "lifetime_ps": 61, "percent_of_heat": 2.0}, {"branch": 3, "at": "q = (1/15, 1/15, 1/3)", "equivalent_wavevectors": 12, "frequency_cm-1": 64, "speed_km_per_s": 5.2, "lifetime_ps": 14, "percent_of_heat": 1.9}, {"branch": 1, "at": "q = (1/15, 0, 0)", "equivalent_wavevectors": 6, "frequency_cm-1": 19, "speed_km_per_s": 3.1, "lifetime_ps": 50, "percent_of_heat": 1.9}, {"branch": 2, "at": "q = (1/15, 0, 0)", "equivalent_wavevectors": 6, "frequency_cm-1": 20, "speed_km_per_s": 3.3, "lifetime_ps": 44, "percent_of_heat": 1.8}, {"branch": 3, "at": "q = (1/15, 1/15, 0)", "equivalent_wavevectors": 6, "frequency_cm-1": 57, "speed_km_per_s": 5.2, "lifetime_ps": 22, "percent_of_heat": 1.7}, {"branch": 3, "at": "q = (1/15, 0, 1/3)", "equivalent_wavevectors": 6, "frequency_cm-1": 45, "speed_km_per_s": 5.5, "lifetime_ps": 16, "percent_of_heat": 1.6}], "heat_capacity_weighted_anharmonic_linewidth_percent_of_frequency": 1.3, "cubic_forces_at_classical_thermal_displacements_percent_of_harmonic": 18, "four_phonon_percent_of_heat_carrying_phonons_scattering": 5, "tunnelling_percent_of_conductivity": 3}, "ground_state": {"method": "r²SCAN", "program": "dft", "energy_above_hull_meV_per_atom": 0, "magnetic_order": "none"}, "notes_on_the_results": {"notes": ["The conductivity would be 6% higher without four-phonon scattering, and 1% lower in the relaxation-time approximation.", "Our own correction for the longest sound waves, which phono3py's mesh samples poorly, gives 9% of the conductivity.", "The grains' walls are taken to scatter every phonon. The conductivity in grains includes 0.17 W/(m K) of tunnelling, which was calculated again with the walls' scattering added to the modes' widths. The values by axis within one grain include tunnelling.", "By the fitted force constants, the lowest optical mode at Γ is 121 cm⁻¹, moving the atoms mostly perpendicular to c, with 62% of its kinetic energy on Sn (35% on Sn2 and 27% on Sn1) and 30% on Ni (15% on Ni2 and 15% on Ni1); and the lowest mode of the waves that double the cell, at q = (0, 0, 3/2), is 72 cm⁻¹, moving the atoms mostly perpendicular to c, with 45% of its kinetic energy on Sn (27% on Sn1 and 18% on Sn2), 31% on Nb and 24% on Ni (19% on Ni2). A mode can be low because its atoms are heavy, so these shares needn't show which atom is held most loosely.", "A separate calculation of its harmonic spectrum, by frozen waves, found no imaginary mode at its own wavevectors."]}, "run_times": {"this_property": ["Drawing of randomly displaced supercells: 1 s on 4 vCPUs (AMD EPYC).", "r²SCAN single point, 184 runs: from 10 s (18 atoms, 16 k-points) to 34 s (30 atoms, 16 k-points) on 4 vCPUs (AMD EPYC), summing to 67 min.", "r²SCAN single point, 6 runs (30 atoms): from 11 s (18 k-points) to 25 s (36 k-points) on 16 vCPUs (AMD EPYC), summing to 90 s.", "r²SCAN DFPT permittivity and Born charges with their ground state (6 atoms, 242 k-points, further k-points of its own for the field's response): 20 s on 16 vCPUs (AMD EPYC).", "phono3py and FourPhonon, phonon Boltzmann transport with three-phonon scattering and randomly sampled four-phonon processes, after a fit of force constants to given forces (6 atoms, 2,025 three-phonon q-points): 3.1 min on 16 vCPUs (AMD EPYC).", "Together these used 5.8 vCPU-hours."]}}